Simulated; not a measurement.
{"material": "amorphous SiO₂/largely crystalline HfO₂ with an oxide layer of 75% In and 25% Lu", "family": "dipole layers between amorphous silica and largely crystalline hafnia", "design": {"dopant": "In", "codopant": "Lu", "share": 25}, "added_cations_1e14_per_cm2": {"In": 5.44, "Lu": 1.81}, "method": "Learned potentials made this structure. NEP89 quenched the two films, and PET-MAD relaxed them, and then, with every mass set to 25 u, melted the middle of the stack at 5000 K, held it at 3200 K for 4.5 ps, cooled it to 1400 K in 9 ps and then to 100 K, and relaxed it. r²SCAN at 500 eV (PAW, Γ point, dipole correction) then relaxed it for up to 12 steps, towards 0.12 eV/Å. Atoms tagged 0 stayed where the potentials put them, and those tagged 2 moved as one body. The undoped stacks' and crystalline oxides' values were calculated beforehand in the DFT code, with the same PAW files. A threshold shift is the vacuum step of a blank, which is the same stack with a layer of HfO₂, less this stack's.", "check_against_measurements": "This method missed its check: for six elements, differences between mean shifts were 0.32 V off, where 0.25 was allowed and predicting no change gives 0.44. That supports a large change's direction, and not its size. The other quantities are unchecked. No measured shift was compared for In. No measured shift was compared for Lu.", "limits": "There is no silicon channel, gate metal or fixed charge, and the layer was put at the interface by hand. The potentials have no explicit long-range electrostatics. PET-MAD's energies favour large dipoles more than r²SCAN's do, so it probably exaggerates differences between layers. The slab's free faces can set its gap. The melt's height is fixed by an assumed volume for each oxide, which the added thickness mostly repeats.", "note": "This is one small glass. Its step scatters from glass to glass by 0.6 to 1.2 V, depending on the layer, so only the mean of many is a prediction. A state's shares are as the DFT code divides it among the atoms, and another division would give other shares.", "zero_of_the_shifts": "The blank only adds HfO₂ to HfO₂, which should shift nothing, yet its vacuum step lies 0.26 ± 0.05 V from that of the stack with no layer, for an unknown cause. So the zero of these shifts is unsure by about that much, and those from the blank were mostly more negative than the measured ones. This layer's mean shift is negative from the blank and positive from the stack with no layer, so the calculation doesn't show which way it moves a threshold.", "threshold_shift_of_all_cells_V": {"mean": -0.205, "standard_error": 0.072, "cells": 127, "mean_from_the_stack_with_no_layer": 0.057}, "r2SCAN": {"vacuum_step_hafnia_less_silica_eV": -1.417, "slab_gap_eV": 3.249, "highest_filled_state_shares": {"O": 0.95, "Si": 0.0, "Hf": 0.02, "In": 0.01, "Lu": 0.01}, "lowest_empty_state_shares": {"O": 0.55, "Si": 0.05, "Hf": 0.03, "In": 0.37, "Lu": 0.01}, "threshold_shift_V": 0.452, "largest_force_left_eV_per_angstrom": 0.059, "dopants": {"In": {"effective_coordination_number": 4.47, "oxygen_bond_angstrom": 2.119, "share_of_its_oxygens_on_Si": 0.43, "share_of_its_oxygens_on_Hf": 0.65}, "Lu": {"effective_coordination_number": 4.82, "oxygen_bond_angstrom": 2.172, "share_of_its_oxygens_on_Si": 0.4, "share_of_its_oxygens_on_Hf": 0.7}}, "Si_O_Si_bridges": 38, "oxygens_on_one_Si": 20, "O_O_bonds": 0}, "HSE06_on_that_structure": {"vacuum_step_hafnia_less_silica_eV": -1.517, "slab_gap_eV": 4.379}, "structure_from_the_learned_potentials": {"cell_angstrom": [10.5, 10.5, 29.0], "elements": "O Si Si Si O O O Si O O O O O O O Si O O Si Si O O Si O O Si O O Si O Si O Si O Si O O O Si O O O O O Si Si O O O Si O O O O Si O O Si O O O O O Si O Si O Si Si Si O O O O Hf O O O Hf Hf O Hf O Hf Hf O O Hf O O O O Hf O O O O Hf Hf O O O Hf O O Hf O O O O Hf O Hf Hf O O Hf Hf Hf O O O O O O O O O Hf O O Hf Hf Hf Hf O O O O Hf O O O O O O In O In O O O O O Lu In In O In Lu In O O O", "tags": "00010101100101010011101101110001011110000001000010010101011110101100010112121211111222221212111212222222112122211212121121221211112122121122211111111111111111111111", "positions_angstrom": [[7.743, 0.365, 5.542], [9.655, 6.299, 8.161], [7.18, 1.645, 6.417], [8.769, 7.811, 13.068], [1.966, 5.513, 5.744], [2.632, 3.949, 9.659], [10.245, 7.582, 7.376], [2.265, 9.079, 10.267], [1.904, 0.072, 10.868], [6.762, 8.245, 5.348], [7.498, 1.3, 7.995], [9.834, 10.479, 10.165], [8.402, 5.485, 7.511], [4.077, 2.79, 14.404], [0.429, 5.288, 8.083], [0.9, 1.11, 14.925], [3.124, 0.401, 6.769], [3.268, 7.054, 7.507], [4.821, 7.832, 13.681], [2.761, 4.331, 11.211], [10.362, 7.215, 13.069], [9.973, 4.476, 5.791], [4.222, 7.007, 11.002], [3.779, 3.305, 11.888], [5.882, 6.712, 7.335], [1.609, 3.78, 18.67], [8.63, 8.548, 11.615], [7.238, 10.076, 10.083], [1.796, 0.036, 7.639], [5.55, 1.588, 6.218], [4.544, 6.226, 8.093], [1.219, 8.021, 10.782], [3.195, 3.532, 8.185], [9.351, 6.468, 9.727], [0.244, 3.065, 12.444], [1.891, 1.386, 16.193], [9.249, 4.778, 15.76], [1.057, 1.199, 8.533], [6.973, 10.341, 8.544], [4.412, 6.795, 5.209], [4.245, 4.676, 7.711], [9.366, 8.758, 5.357], [4.045, 2.17, 8.294], [3.05, 5.926, 11.39], [7.913, 9.271, 5.937], [8.308, 4.665, 6.113], [7.144, 5.593, 5.31], [2.264, 9.379, 8.684], [9.977, 0.59, 15.446], [2.872, 6.86, 5.929], [5.365, 10.351, 8.186], [4.874, 6.411, 9.662], [7.734, 9.245, 7.586], [3.735, 8.518, 10.702], [6.051, 6.814, 5.724], [0.402, 2.178, 11.085], [7.751, 3.126, 6.087], [8.539, 10.083, 11.067], [0.826, 2.315, 13.788], [5.747, 9.16, 13.948], [6.222, 3.654, 12.959], [1.903, 3.441, 7.173], [4.324, 4.399, 17.0], [0.908, 4.65, 6.65], [1.252, 4.372, 11.935], [4.893, 2.812, 12.992], [0.64, 10.018, 6.668], [0.274, 8.526, 6.176], [4.538, 0.976, 7.336], [0.673, 0.898, 10.14], [1.712, 7.989, 5.539], [8.316, 0.676, 12.23], [10.41, 7.971, 15.691], [2.159, 5.815, 21.97], [9.665, 2.358, 19.686], [10.132, 2.32, 21.764], [8.563, 9.054, 14.086], [2.16, 9.316, 21.973], [4.702, 2.096, 19.686], [5.641, 9.122, 16.124], [6.76, 5.78, 18.111], [10.103, 6.06, 19.7], [9.482, 6.608, 17.842], [3.626, 9.314, 23.37], [6.29, 0.572, 22.269], [7.406, 2.323, 21.971], [4.878, 5.821, 21.786], [6.29, 7.57, 22.269], [3.987, 8.548, 17.193], [4.921, 0.568, 23.743], [0.76, 9.689, 17.962], [7.736, 4.072, 23.787], [10.116, 9.369, 19.639], [0.995, 4.247, 20.11], [0.855, 7.649, 20.096], [7.403, 9.321, 21.974], [5.174, 7.041, 12.318], [3.626, 2.314, 23.371], [8.883, 2.32, 23.351], [10.175, 7.57, 23.718], [7.734, 0.573, 23.786], [10.131, 5.819, 21.764], [3.625, 5.815, 23.368], [4.878, 9.32, 21.787], [3.347, 8.55, 13.522], [1.83, 0.775, 18.161], [2.478, 7.564, 23.787], [7.391, 8.022, 16.407], [2.478, 4.065, 23.786], [4.921, 7.566, 23.744], [1.046, 0.565, 22.252], [4.695, 0.453, 15.755], [0.138, 6.035, 16.308], [1.046, 4.065, 22.249], [3.526, 0.193, 19.147], [2.477, 0.564, 23.791], [7.284, 0.595, 18.49], [8.883, 5.819, 23.351], [5.035, 2.79, 16.185], [5.219, 1.169, 12.84], [10.176, 4.066, 23.719], [1.632, 10.351, 14.108], [10.173, 0.57, 23.719], [4.921, 4.068, 23.745], [6.008, 7.605, 20.007], [4.879, 2.322, 21.788], [6.102, 0.7, 20.153], [6.101, 9.345, 18.205], [4.385, 8.766, 19.182], [3.663, 6.833, 18.946], [2.16, 2.314, 21.973], [9.035, 9.409, 16.042], [1.045, 7.566, 22.249], [8.882, 9.319, 23.351], [7.506, 7.619, 18.427], [7.405, 5.82, 21.972], [6.798, 3.512, 15.739], [8.794, 7.63, 20.004], [7.736, 7.569, 23.785], [6.29, 4.07, 22.269], [10.131, 9.32, 21.764], [9.007, 4.306, 19.402], [0.799, 0.679, 20.064], [2.958, 2.901, 18.863], [1.93, 6.431, 15.361], [8.35, 2.23, 18.071], [7.947, 4.196, 17.412], [1.419, 5.094, 17.722], [1.412, 8.158, 14.192], [4.923, 7.149, 15.141], [8.664, 9.472, 18.099], [5.784, 3.793, 20.093], [9.371, 3.783, 12.721], [7.263, 0.104, 15.918], [3.574, 6.335, 16.719], [0.214, 6.343, 11.176], [7.097, 0.284, 13.761], [7.871, 6.537, 13.34], [3.691, 0.238, 13.979], [7.845, 4.54, 13.933], [5.17, 5.625, 19.562], [0.587, 2.56, 18.22], [5.648, 1.869, 17.939], [8.745, 0.574, 19.952]]}, "structure_after_r2SCAN": {"cell_angstrom": [10.5, 10.5, 29.0], "elements": "O Si Si Si O O O Si O O O O O O O Si O O Si Si O O Si O O Si O O Si O Si O Si O Si O O O Si O O O O O Si Si O O O Si O O O O Si O O Si O O O O O Si O Si O Si Si Si O O O O Hf O O O Hf Hf O Hf O Hf Hf O O Hf O O O O Hf O O O O Hf Hf O O O Hf O O Hf O O O O Hf O Hf Hf O O Hf Hf Hf O O O O O O O O O Hf O O Hf Hf Hf Hf O O O O Hf O O O O O O In O In O O O O O Lu In In O In Lu In O O O", "tags": "00010101100101010011101101110001011110000001000010010101011110101100010112121211111222221212111212222222112122211212121121221211112122121122211111111111111111111111", "positions_angstrom": [[7.743, 0.365, 5.542], [9.655, 6.299, 8.161], [7.18, 1.645, 6.417], [8.703, 7.983, 13.069], [1.966, 5.513, 5.744], [2.578, 4.003, 9.609], [10.245, 7.582, 7.376], [2.269, 9.179, 10.288], [1.934, 0.193, 10.851], [6.762, 8.245, 5.348], [7.498, 1.3, 7.995], [9.848, 10.549, 10.144], [8.402, 5.485, 7.511], [4.032, 3.036, 14.278], [0.429, 5.288, 8.083], [0.851, 1.366, 14.852], [3.124, 0.401, 6.769], [3.268, 7.054, 7.507], [4.778, 8.063, 13.605], [2.709, 4.465, 11.13], [10.267, 7.321, 13.124], [9.973, 4.476, 5.791], [4.209, 7.099, 10.96], [3.758, 3.47, 11.786], [5.882, 6.712, 7.335], [1.501, 4.106, 18.572], [8.658, 8.657, 11.587], [7.229, 10.12, 10.086], [1.796, 0.036, 7.639], [5.55, 1.588, 6.218], [4.544, 6.226, 8.093], [1.224, 8.189, 10.956], [3.195, 3.532, 8.185], [9.352, 6.518, 9.717], [0.2, 3.233, 12.346], [1.841, 1.678, 16.111], [9.172, 5.054, 15.671], [1.057, 1.199, 8.533], [6.973, 10.341, 8.544], [4.412, 6.795, 5.209], [4.245, 4.676, 7.711], [9.366, 8.758, 5.357], [4.045, 2.17, 8.294], [2.997, 6.053, 11.301], [7.913, 9.271, 5.937], [8.308, 4.665, 6.113], [7.144, 5.593, 5.31], [2.264, 9.379, 8.684], [9.909, 0.898, 15.361], [2.872, 6.86, 5.929], [5.365, 10.351, 8.186], [4.884, 6.449, 9.656], [7.734, 9.245, 7.586], [3.751, 8.61, 10.644], [6.051, 6.814, 5.724], [0.378, 2.287, 11.032], [7.751, 3.126, 6.087], [8.546, 10.187, 11.038], [0.808, 2.542, 13.697], [5.72, 9.383, 13.827], [6.222, 3.804, 12.838], [1.903, 3.441, 7.173], [4.187, 4.704, 16.867], [0.908, 4.65, 6.65], [1.206, 4.52, 11.847], [4.869, 3.002, 12.88], [0.64, 10.018, 6.668], [0.274, 8.526, 6.176], [4.538, 0.976, 7.336], [0.674, 0.981, 10.13], [1.712, 7.989, 5.539], [8.327, 0.821, 12.154], [10.381, 8.3, 15.632], [2.034, 6.166, 21.864], [9.562, 2.69, 19.582], [10.007, 2.67, 21.657], [8.519, 9.272, 14.025], [2.035, 9.666, 21.866], [4.608, 2.437, 19.58], [5.575, 9.418, 16.016], [6.642, 6.12, 18.006], [10.038, 6.389, 19.574], [9.381, 6.933, 17.726], [3.501, 9.665, 23.264], [6.165, 0.922, 22.162], [7.28, 2.673, 21.864], [4.752, 6.171, 21.68], [6.165, 7.92, 22.162], [3.913, 8.87, 17.09], [4.796, 0.919, 23.636], [0.683, 10.013, 17.877], [7.611, 4.422, 23.681], [10.017, 9.7, 19.535], [0.888, 4.565, 20.013], [0.757, 7.992, 19.994], [7.278, 9.672, 21.867], [5.107, 7.156, 12.311], [3.5, 2.664, 23.264], [8.757, 2.67, 23.245], [10.05, 7.92, 23.611], [7.609, 0.923, 23.68], [10.006, 6.169, 21.657], [3.499, 6.165, 23.262], [4.752, 9.67, 21.681], [3.31, 8.798, 13.426], [1.739, 1.105, 18.087], [2.352, 7.914, 23.68], [7.327, 8.339, 16.317], [2.353, 4.415, 23.68], [4.796, 7.916, 23.637], [0.921, 0.915, 22.145], [4.641, 0.734, 15.619], [0.038, 6.346, 16.191], [0.92, 4.415, 22.142], [3.434, 0.527, 19.051], [2.352, 0.915, 23.685], [7.189, 0.925, 18.388], [8.757, 6.169, 23.244], [4.928, 3.098, 16.078], [5.167, 1.362, 12.73], [10.051, 4.417, 23.613], [1.572, 10.59, 14.058], [10.048, 0.92, 23.612], [4.796, 4.419, 23.638], [5.911, 7.952, 19.91], [4.753, 2.672, 21.681], [5.999, 1.043, 20.046], [6.015, 9.676, 18.096], [4.3, 9.106, 19.07], [3.55, 7.177, 18.865], [2.035, 2.664, 21.866], [8.985, 9.71, 15.962], [0.92, 7.916, 22.142], [8.756, 9.67, 23.244], [7.418, 7.945, 18.331], [7.279, 6.17, 21.865], [6.688, 3.829, 15.655], [8.712, 7.953, 19.892], [7.61, 7.92, 23.679], [6.165, 4.421, 22.163], [10.006, 9.67, 21.657], [8.912, 4.647, 19.294], [0.689, 1.033, 19.961], [2.86, 3.249, 18.78], [1.853, 6.709, 15.264], [8.246, 2.565, 17.976], [7.833, 4.529, 17.327], [1.281, 5.444, 17.661], [1.352, 8.414, 14.069], [4.848, 7.435, 15.089], [8.578, 9.801, 18.005], [5.687, 4.135, 19.984], [9.336, 3.982, 12.614], [7.207, 0.4, 15.796], [3.471, 6.669, 16.636], [0.156, 6.503, 11.212], [7.041, 0.547, 13.658], [7.748, 6.751, 13.327], [3.624, 0.467, 13.858], [7.805, 4.734, 13.856], [5.067, 5.97, 19.465], [0.491, 2.89, 18.106], [5.544, 2.195, 17.828], [8.64, 0.908, 19.85]]}, "run_times": ["melt and quench of 2 cells with the learned potential PET-MAD, 64 runs (164 atoms): 2,206 to 5,253 s each on 4 vCPUs (AMD EPYC, Intel Xeon).", "r²SCAN relaxation, 128 runs (164 atoms): 121 to 874 s each on 16 vCPUs (AMD EPYC, Intel Xeon).", "HSE06 single point, 4 runs (164 atoms): 380 to 559 s each on 16 vCPUs (AMD EPYC)."]}